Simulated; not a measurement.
{"formula": "GeTe", "space_group": "Fm-3m", "property": "cell", "units": {"volume": "Å³ per atom", "a": "Å"}, "notes": ["A calculated cell leaves out zero-point and thermal expansion, unless its method names them.", "The starting structure is a calculated one from the Materials Project, with 2 atoms in the primitive cell.", "At room temperature the crystal is rhombohedral, so a measurement may be of that form and not of this one.", "A method without structure_from relaxed the crystal itself. Its time sums all of its runs on this crystal, with any search of magnetic orders. A method with structure_from starts from that ground state, whose runs its time leaves out, and so does one with relaxed_again_from, which then relaxes the crystal by its own method. Runs on elements and free atoms, which many crystals share, are mostly left out too. Machines differ, so like runs' times can differ severalfold. K-points are counted before symmetry."], "calculated": {"the local density approximation": [{"method": "LDA", "program": "dft", "values": {"volume": 25.2, "a": 5.863}, "vCPU_hours": 0.018, "longest_run": "LDA single point (2 atoms, 6×6×6 k-mesh, spin-polarised): 4 s on 4 vCPUs (Intel Xeon)"}], "GGAs": [{"method": "BLYP", "program": "dft", "values": {"volume": 29.83, "a": 6.203}, "vCPU_hours": 0.026, "longest_run": "BLYP relaxation (2 atoms, 7×7×7 k-mesh, 5 steps): 5 s on 4 vCPUs (Intel Xeon)"}, {"method": "PBE", "program": "dft", "values": {"volume": 27.19, "a": 6.014}, "vCPU_hours": 0.019, "longest_run": "PBE relaxation (2 atoms, 7×7×7 k-mesh, 4 steps): 5 s on 4 vCPUs (Intel Xeon)"}, {"method": "PBEsol", "program": "dft", "values": {"volume": 25.76, "a": 5.907}, "vCPU_hours": 0.017, "longest_run": "PBEsol relaxation (2 atoms, 7×7×7 k-mesh, 5 steps): 5 s on 4 vCPUs (Intel Xeon)"}, {"method": "revPBE", "program": "dft", "values": {"volume": 27.76, "a": 6.056}, "vCPU_hours": 0.02, "longest_run": "revPBE relaxation (2 atoms, 7×7×7 k-mesh, 5 steps): 6 s on 4 vCPUs (Intel Xeon)"}, {"method": "RPBE", "program": "dft", "values": {"volume": 28.0, "a": 6.073}, "vCPU_hours": 0.024, "longest_run": "RPBE relaxation (2 atoms, 7×7×7 k-mesh, 5 steps): 4 s on 4 vCPUs (Intel Xeon)"}], "GGAs with dispersion forces": [{"method": "PBE+D3", "program": "dft", "values": {"volume": 25.99, "a": 5.924}, "vCPU_hours": 0.019, "longest_run": "PBE+D3 relaxation (2 atoms, 7×7×7 k-mesh, 5 steps): 6 s on 4 vCPUs (Intel Xeon)"}, {"method": "revPBE+D3", "program": "dft", "values": {"volume": 25.43, "a": 5.881}, "vCPU_hours": 0.02, "longest_run": "revPBE+D3 relaxation (2 atoms, 7×7×7 k-mesh, 5 steps): 6 s on 4 vCPUs (Intel Xeon)"}], "meta-GGAs": [{"method": "r²SCAN", "program": "dft", "values": {"volume": 26.68, "a": 5.976}, "vCPU_hours": 0.029, "longest_run": "r²SCAN single point (2 atoms, 6×6×6 k-mesh, spin-polarised): 7 s on 4 vCPUs (Intel Xeon)"}, {"method": "r²SCAN+D3", "program": "dft", "values": {"volume": 26.17, "a": 5.938}, "vCPU_hours": 0.032, "longest_run": "r²SCAN+D3 single point (2 atoms, 6×6×6 k-mesh, spin-polarised): 7 s on 4 vCPUs (Intel Xeon)"}, {"method": "r²SCAN+D4", "program": "dft", "values": {"volume": 26.32, "a": 5.949}, "vCPU_hours": 0.031, "longest_run": "r²SCAN+D4 single point (2 atoms, 6×6×6 k-mesh, spin-polarised): 6 s on 4 vCPUs (Intel Xeon)"}, {"method": "r²SCAN+rVV10", "program": "dft", "values": {"volume": 26.26, "a": 5.945}, "vCPU_hours": 0.063, "longest_run": "r²SCAN+rVV10 relaxation (2 atoms, 7×7×7 k-mesh, 4 steps): 19 s on 4 vCPUs (Intel Xeon)"}], "hybrid functionals": [{"method": "B3LYP", "program": "dft", "values": {"volume": 28.86, "a": 6.135}, "vCPU_hours": 0.18, "longest_run": "B3LYP relaxation (2 atoms, 5×5×5 k-mesh, 5 steps): 20 s on 16 vCPUs (AMD EPYC)"}, {"method": "HSE06", "program": "dft", "values": {"volume": 26.39, "a": 5.954}, "vCPU_hours": 0.36, "longest_run": "HSE06 single point with band energies (2 atoms, 7×7×7 k-mesh, bands at 7 k-points): 20 s on 16 vCPUs (AMD EPYC)"}, {"method": "HSE06+D3", "program": "dft", "values": {"volume": 25.14, "a": 5.859}, "vCPU_hours": 0.56, "longest_run": "HSE06 single point with band energies (2 atoms, 7×7×7 k-mesh, bands at 7 k-points): 20 s on 16 vCPUs (Intel Xeon)"}, {"method": "HSEsol", "program": "dft", "values": {"volume": 25.59, "a": 5.894}, "vCPU_hours": 0.53, "longest_run": "HSEsol single point with band energies (2 atoms, 7×7×7 k-mesh, bands at 5 k-points): 23 s on 16 vCPUs (Intel Xeon)"}, {"method": "PBE0", "program": "dft", "values": {"volume": 26.44, "a": 5.958}, "vCPU_hours": 0.45, "longest_run": "PBE0 single point with band energies (2 atoms, 7×7×7 k-mesh, bands at 7 k-points): 23 s on 16 vCPUs (AMD EPYC)"}, {"method": "r²SCAN0", "program": "dft", "values": {"volume": 26.33, "a": 5.95}, "vCPU_hours": 0.38, "longest_run": "r²SCAN0 single point with band energies (2 atoms, 7×7×7 k-mesh, bands at 7 k-points): 20 s on 16 vCPUs (Intel Xeon)"}, {"method": "r²SCANh", "program": "dft", "values": {"volume": 26.51, "a": 5.964}, "vCPU_hours": 0.45, "longest_run": "r²SCANh relaxation (2 atoms, 5×5×5 k-mesh, 2 steps): 28 s on 16 vCPUs (AMD EPYC)"}]}}